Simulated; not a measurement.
{"formula": "GaAs", "space_group": "F-43m", "property": "point defect", "of": {"defect": "Ni on Ga's site"}, "method": {"name": "r²SCAN supercell at one k-point, searched from several starting structures in PBEsol, corrected for its size, and set against HSE06's band edges, with the energies of the states that are stable or nearly so from a larger supercell of 128 atoms", "program": "VASP 6.6.1, with our DFT code for the band edges and the permittivity, and pydefect 0.10.1 for the correction", "known_error": "Twenty-nine levels of Ti to Cu, nearly all in tetrahedral semiconductors, were 0.2 eV from measured ones on average, but both in gaps of over 3.5 eV were 0.8 too high; formation energies were 0.5 eV off for Schottky and Frenkel pairs, nearly all in halides, and a like calculation of neutral oxygen vacancies was 0.8 eV off; those tests had no larger supercell. This method failed a later check on 3d metals on a host atom's site, though it would have passed without the cases in Ge. It missed 8 of 35 measured levels, and we allowed at most a fifth. With each missed one put at a band edge, it was off by 19% of the gap on average, and a guess of mid-gap by 23%. That leaves out 10 more, which it hadn't been run for. Of the 19 in hosts other than Ge it missed 1, and was off by 10%, against that guess's 24%."}, "values": {"host_band_gap_eV": 1.35, "stable_charges": [0, -1, -2], "transition_levels": [{"charges": "0/-1", "above_valence_band_eV": 0.39, "below_conduction_band_eV": 0.97}, {"charges": "-1/-2", "above_valence_band_eV": 1.22, "below_conduction_band_eV": 0.13}], "formation_energy_with_fermi_level_at_valence_band_top_eV": {"+1": 1.43, "0": 1.4, "-1": 1.78, "-2": 3.0, "-3": 4.83}, "formation_energy_with_fermi_level_in_mid_gap_eV": 1.11, "growth_for_these_energies": {"favours_the_defect": "most", "chemical_potentials_from_elements_at_0_K_eV": {"Ni": -0.36, "Ga": -0.67}, "in_equilibrium_with": ["solid NiAs₂ from the Materials Project", "solid Ni₁₁As₈ from the Materials Project"]}, "unpaired_electrons": {"0": null, "-1": 2, "-2": 1}, "capture_of_a_carrier": {"charge_before": 0, "captures": "electron", "zero_phonon_line_eV": 0.97, "relaxation_energy_eV": 0.19, "mean_phonon_energy_meV": 21, "huang_rhys_factor": 9.0, "classical_barrier_to_nonradiative_capture_eV": 0.8, "emission_peak_if_radiative_eV": 0.78, "emission_width_at_300_K_eV": 0.24}}, "measured": ["Measured on GaAs (F-43m): defect level above the valence band 0.21 eV (for Ni, acceptor, deep).", "Measured on GaAs (F-43m): defect level above the valence band 0.21 eV (for Ni, acceptor).", "Measured on GaAs (F-43m): defect level above the valence band 0.2 eV (for Ni, acceptor, Ni2+/Ni3+ level, Ga site, Hall effect and photoionization).", "Measured on GaAs (F-43m): defect level above the valence band 0.2 eV (for Ni, acceptor).", "Measured on GaAs (F-43m): defect level above the valence band 0.35 eV (single crystal, for Ni, acceptor, Ni3+/Ni2+, Ga site, Hall effect vs temperature).", "Measured on GaAs (F-43m): defect level above the valence band 0.2 eV (for Ni, acceptor, Ga site, Hall effect and optical).", "Measured on GaAs (F-43m): defect level above the valence band 0.21 eV (for Ni, deep acceptor).", "Measured on GaAs (F-43m): defect level above the valence band 0.35 eV (single crystal, for Ni, acceptor, Ni on Ga site, Ni3+/Ni2+, Hall effect vs temperature).", "Measured on GaAs (F-43m): defect level below the conduction band 0.4 eV (for Ni, second acceptor, substitutional, listed for 0 K, DLTS).", "Measured on GaAs (F-43m): defect level below the conduction band 0.4 eV (for Ni, 0 K, second acceptor level, substitutional, DLTS)."], "structure": {"cell": {"a": 5.666}, "sites": [["Ga", "4a", 0, 0, 0], ["As", "4c", 0.25, 0.25, 0.25]], "relaxed_in": "r²SCAN", "starting_structure": "a measured one from the Crystallography Open Database"}, "ground_state": {"method": "r²SCAN", "program": "our DFT code", "energy_above_hull_meV_per_atom": 0, "magnetic_order": "none"}, "notes_on_the_results": {"notes": ["Charges from +1 to −3 were calculated, in a supercell of 54 atoms whose images lie 12.0 Å apart. There, at one mean-value k-point, away from Γ, VASP relaxed 22 defect structures with PBEsol, and then, with r²SCAN, the best at each charge that the defect held. A relaxation stops, often at its first step in the second functional, once it is predicted to gain under 4 meV more in the first or 8 meV in the second, and that gain is counted. One that runs out of steps may have up to 50 meV left. The size correction (after Kumagai and Oba) uses a static permittivity of 13.6.", "Aligned by the mean electrostatic potential, HSE06's valence-band top lies 0.16 eV below r²SCAN's, and its conduction-band bottom 0.25 eV above r²SCAN's, whose gap is 0.94 eV with the supercell's settings. Unless it is said below, a deep level stays put while those edges move, so its depth changes by that edge's shift.", "With r²SCAN, VASP also relaxed the states that are stable or nearly so in a larger supercell, of 128 atoms whose images lie 16.0 Å apart, and corrected them likewise. That changed their energies by −0.06 eV at +1, −0.08 eV at 0, +0.03 eV at −1 and +0.06 eV at −2. The results include those changes, while the structures, the relaxation that follows a capture and any other state's energy are the first cell's. Counting from the valence-band top, the first cell alone gave (0/−1) at 0.27 eV; (−1/−2) at 1.19 eV. A still larger cell might move (0/−1) by up to as much again, either way.", "No positive state was found to be stable in the gap (though the crossing (+1/0) lies only 0.03 eV inside the valence band).", "At a charge of −1, with two unpaired electrons and 70% of the atoms' spin on one Ni, it has 4 As at 2.32 to 2.36 Å, where Ga had 4 As at 2.45 Å. At a charge of −2, with one unpaired electron and 75% of the atoms' spin on one Ni, it has 4 As at 2.30 Å, where Ga had 4 As at 2.45 Å. At a charge of 0, with three unpaired electrons and 57% of the atoms' spin on one Ni, it has 4 As at 2.36 Å, where Ga had 4 As at 2.45 Å.", "At a charge of 0 the defect can capture an electron from the conduction-band bottom, which frees 0.97 eV. The atoms then move, by 2.5 amu^½ Å in mass-weighted distance, and give 0.19 eV to phonons, so the emission peaks at 0.78 eV. Of that relaxation, 0.02 eV is the correction for the cell's size, mostly for the ions' polarisation beyond it. The motion and its forces are only those within the cell. By the forces that set off that motion, the phonons' mean energy is 21 meV, and so the Huang–Rhys factor is 9.0. That makes the band 0.15 eV wide at half its height in the cold, and 0.24 eV at 300 K. The two states' parabolas cross 0.80 eV up, which is the classical barrier to capture without light. Any error in HSE06's gap passes into these energies. Stiff modes rule the phonons' mean energy, so the Huang–Rhys factor is a lower bound. This isn't the light of a transition within Ni's own d or f shells, which wasn't calculated. In our tests in GaN, this method's emission peaks were 0.15 to 0.9 eV too low.", "Where Ni has a partly filled d or f shell, its levels are less sure, since r²SCAN misplaces such a shell. The spin isn't settled, since in the first supercell, with one unpaired electron the charge of 0 lies only about 0.03 eV higher than with three. That near the conduction-band bottom, and at so high a charge, (−1/−2) may not lie in the gap at all, given the error of the correction for the cell's size.", "At a charge of +1 and −3, where it isn't stable, the last carriers may be the band's own, which only so small a cell holds near the defect. The level (−1/−2) lies inside r²SCAN's own conduction band, and would leave the gap if it moved with that edge to HSE06's. Only the nearest neighbours are listed, so longer bonds may be left out.", "The functionals r²SCAN, HSE06 and DD-RSH-CAM agree that this defect can turn negative (an acceptor level), but not on its charges: in r²SCAN it is stable at a charge of 0, −1 and −2; in HSE06 and DD-RSH-CAM at 0 and −1. A level counts here however deep it is, and needn't dope the crystal. Further charges may be stable in DD-RSH-CAM. No level has a value in two of them. These results aren't independent: each hybrid starts from r²SCAN's structures and spins and tries no other charge, and r²SCAN takes HSE06's band edges.", "Across a series of dopants on Ga's site in this crystal, r²SCAN, HSE06 and DD-RSH-CAM mostly agree on the trend of the levels that all three give as values. Among 19 dopants, 142 pairs of those levels have the same charges and lie at least 5% of the gap apart in some functional, and all three put 128 of these pairs in the same order. That leaves out any level that one of them doesn't settle, on which they may agree less. On whether a dopant can turn positive, negative, both or neither anywhere in the gap, they agree for 26 of the 29 whose stable charges all three give.", "The remaining notes are on the crystal's structure and ground state.", "At its size, the gap in r²SCAN is typically 20 to 40% too narrow, by our tests, and can be under half the real one."]}, "run_times": {"this_property": ["Our DFT code, r²SCAN single point (2 atoms, 6×6×6 k-mesh): 3 s on 4 vCPUs (AMD EPYC).", "Our DFT code, HSE06 single point with band energies (2 atoms, 7×7×7 k-mesh, bands at 1 k-point): 8 s on 16 vCPUs (AMD EPYC).", "Our DFT code, r²SCAN single point with band energies (2 atoms, 7×7×7 k-mesh, bands at 4 k-points): 4 s on 4 vCPUs (AMD EPYC).", "Our DFT code, r²SCAN DFPT Γ-point phonons, permittivity and Born charges with their ground state (2 atoms, 8×8×8 k-mesh, further k-points of its own for the field's response): 16 s on 4 vCPUs (Intel Xeon).", "pydefect, finite-size charge corrections, 29 runs: 1 to 3 s each on 4 vCPUs (AMD EPYC), summing to 56 s.", "Its runs, timed or not, include those on the perfect crystal, and any on an element, but not those behind its hull of competing phases."]}}